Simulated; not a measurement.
{"material": "amorphous SiO₂/largely crystalline HfO₂ with an oxide layer of 50% Lu and 50% V", "family": "dipole layers between amorphous silica and largely crystalline hafnia", "design": {"dopant": "V", "codopant": "Lu", "share": 50}, "added_cations_1e14_per_cm2": {"Lu": 3.63, "V": 3.63}, "method": "Learned potentials made this structure. NEP89 quenched the two films, and PET-MAD relaxed them, and then, with every mass set to 25 u, melted the middle of the stack at 5000 K, held it at 3200 K for 4.5 ps, cooled it to 1400 K in 9 ps and then to 100 K, and relaxed it. r²SCAN at 500 eV (PAW, Γ point, dipole correction) then relaxed it for up to 12 steps, towards 0.12 eV/Å. Atoms tagged 0 stayed where the potentials put them, and those tagged 2 moved as one body. The undoped stacks' and crystalline oxides' values were calculated beforehand in the DFT code, with the same PAW files. A threshold shift is the vacuum step of a blank, which is the same stack with a layer of HfO₂, less this stack's.", "check_against_measurements": "This method missed its check: for six elements, differences between mean shifts were 0.32 V off, where 0.25 was allowed and predicting no change gives 0.44. That supports a large change's direction, and not its size. The other quantities are unchecked. No measured shift was compared for Lu. No measured shift was compared for V.", "limits": "There is no silicon channel, gate metal or fixed charge, and the layer was put at the interface by hand. The potentials have no explicit long-range electrostatics. PET-MAD's energies favour large dipoles more than r²SCAN's do, so it probably exaggerates differences between layers. The slab's free faces can set its gap. The melt's height is fixed by an assumed volume for each oxide, which the added thickness mostly repeats.", "note": "This is one small glass. Its step scatters from glass to glass by 0.6 to 1.2 V, depending on the layer, so only the mean of many is a prediction. A state's shares are as the DFT code divides it among the atoms, and another division would give other shares.", "zero_of_the_shifts": "The blank only adds HfO₂ to HfO₂, which should shift nothing, yet its vacuum step lies 0.26 ± 0.05 V from that of the stack with no layer, for an unknown cause. So the zero of these shifts is unsure by about that much, and those from the blank were mostly more negative than the measured ones. This layer's mean shift is negative from the blank and positive from the stack with no layer, so the calculation doesn't show which way it moves a threshold.", "threshold_shift_of_all_cells_V": {"mean": -0.132, "standard_error": 0.076, "cells": 128, "mean_from_the_stack_with_no_layer": 0.132}, "r2SCAN": {"vacuum_step_hafnia_less_silica_eV": 1.256, "slab_gap_eV": 2.56, "highest_filled_state_shares": {"Si": 0.0, "O": 0.95, "Hf": 0.05, "V": 0.0, "Lu": 0.0}, "lowest_empty_state_shares": {"Si": 0.0, "O": 0.27, "Hf": 0.03, "V": 0.68, "Lu": 0.02}, "threshold_shift_V": -1.652, "largest_force_left_eV_per_angstrom": 0.113, "dopants": {"Lu": {"effective_coordination_number": 5.19, "oxygen_bond_angstrom": 2.202, "share_of_its_oxygens_on_Si": 0.6, "share_of_its_oxygens_on_Hf": 0.55}, "V": {"effective_coordination_number": 3.94, "oxygen_bond_angstrom": 1.716, "share_of_its_oxygens_on_Si": 0.18, "share_of_its_oxygens_on_Hf": 0.65}}, "Si_O_Si_bridges": 39, "oxygens_on_one_Si": 18, "O_O_bonds": 0}, "structure_from_the_learned_potentials": {"cell_angstrom": [10.5, 10.5, 30.0], "elements": "Si O O Si Si Si Si O O Si Si O Si O O O O O O Si O O Si O O O O Si O Si O Si O O O O O O Si O O O Si O Si O Si Si O Si O Si Si O O Si O O O O O O O Si O Si O O O O O O O O O O Hf O O O O O O Hf Hf O Hf Hf Hf Hf O Hf O O Hf Hf Hf O O O O O O Hf Hf O O O O O O O Hf O O Hf O O O O O Hf O Hf O O O O O O O Hf O Hf O Hf Hf O O O Hf O Hf Hf O O O V O O O O O O V O O Lu O O O V O V Lu Lu Lu O", "tags": "111001111100101010001101100110101000101010111000011100101001101101110101111211211211111112111211211121221121112122111221211122121221121121112211111111111111111111111111", "positions_angstrom": [[8.102, 1.161, 12.802], [4.381, 4.618, 10.366], [3.447, 10.43, 15.547], [3.596, 3.694, 6.409], [5.059, 10.08, 8.229], [3.739, 4.354, 11.821], [2.129, 3.343, 16.567], [8.096, 0.561, 11.267], [9.418, 2.037, 13.142], [1.144, 0.598, 11.675], [6.963, 6.134, 7.997], [6.933, 4.547, 8.287], [9.242, 10.049, 10.76], [4.485, 0.013, 5.019], [4.531, 0.23, 12.447], [4.47, 0.942, 7.533], [0.798, 1.838, 10.645], [0.477, 1.61, 7.676], [4.698, 9.013, 7.082], [1.615, 8.083, 6.868], [10.296, 4.479, 11.83], [9.987, 5.705, 9.231], [4.222, 6.594, 6.362], [8.376, 3.79, 10.301], [2.183, 3.864, 11.588], [10.227, 4.294, 7.018], [6.672, 10.283, 8.396], [3.868, 9.841, 11.251], [1.566, 1.439, 12.975], [5.058, 1.201, 6.016], [3.835, 5.66, 12.713], [3.952, 9.093, 5.618], [9.953, 0.051, 9.442], [4.401, 7.62, 5.082], [2.312, 8.982, 5.659], [0.42, 6.954, 6.796], [10.131, 4.566, 14.738], [8.428, 6.353, 7.294], [4.478, 3.293, 9.406], [5.656, 6.439, 7.105], [10.397, 10.1, 11.902], [4.059, 3.789, 7.957], [5.805, 3.08, 13.583], [3.313, 2.271, 9.915], [7.333, 3.287, 9.197], [4.502, 2.638, 5.565], [7.608, 0.792, 7.497], [0.862, 3.185, 7.493], [8.03, 2.126, 8.368], [7.627, 7.475, 10.69], [9.982, 5.885, 17.237], [9.402, 5.018, 10.619], [9.959, 5.845, 7.535], [2.048, 3.235, 6.393], [8.719, 8.589, 10.382], [10.395, 0.1, 7.93], [6.856, 7.02, 9.355], [1.39, 3.783, 8.92], [3.802, 5.15, 5.761], [4.518, 9.78, 9.744], [5.084, 2.488, 14.866], [8.996, 0.065, 7.068], [6.474, 4.516, 13.577], [1.864, 2.952, 10.231], [0.916, 9.347, 7.669], [9.291, 5.287, 15.931], [5.921, 2.644, 9.682], [6.751, 7.882, 11.972], [6.688, 1.162, 6.181], [8.382, 6.508, 15.3], [2.917, 7.122, 7.277], [8.437, 6.178, 11.332], [6.245, 4.588, 19.583], [1.278, 3.9, 20.366], [10.243, 9.755, 15.798], [6.806, 0.334, 24.981], [6.708, 7.096, 16.575], [2.034, 8.33, 16.939], [8.736, 6.11, 23.341], [8.508, 3.093, 18.445], [6.677, 2.098, 20.196], [10.0, 4.07, 22.6], [0.85, 3.687, 17.462], [8.304, 10.312, 15.805], [8.39, 8.432, 19.239], [2.328, 6.114, 18.193], [8.201, 1.031, 19.437], [5.75, 6.431, 20.167], [0.354, 2.494, 21.655], [5.334, 5.911, 23.85], [9.137, 7.722, 21.136], [5.534, 2.221, 21.874], [3.068, 2.414, 17.592], [3.647, 9.502, 23.809], [5.157, 9.53, 20.011], [10.422, 6.024, 21.932], [7.673, 7.689, 22.635], [9.406, 5.261, 20.128], [1.256, 0.35, 17.892], [4.148, 0.511, 20.977], [6.719, 4.912, 24.825], [7.784, 8.738, 16.972], [0.439, 7.611, 23.105], [5.566, 9.953, 23.79], [2.735, 7.476, 19.745], [6.544, 8.272, 20.95], [7.48, 2.777, 22.891], [6.395, 6.038, 22.071], [10.169, 8.582, 18.274], [3.691, 7.904, 21.515], [2.058, 2.574, 22.726], [0.916, 6.813, 20.197], [2.811, 0.645, 22.553], [6.132, 7.981, 23.961], [4.718, 7.808, 19.069], [3.36, 6.62, 16.541], [7.243, 6.87, 18.684], [6.452, 0.366, 22.174], [4.692, 4.197, 22.828], [7.934, 10.267, 13.69], [3.58, 6.642, 24.353], [3.03, 4.236, 21.594], [3.115, 4.616, 16.288], [0.359, 3.293, 13.391], [8.615, 9.368, 23.252], [9.959, 0.902, 22.696], [3.984, 2.87, 20.303], [8.971, 2.498, 24.93], [1.534, 1.006, 20.76], [1.907, 5.736, 22.318], [4.527, 1.388, 23.377], [8.007, 3.885, 20.142], [3.867, 5.58, 20.2], [8.249, 1.026, 23.811], [6.186, 7.538, 14.59], [10.202, 9.446, 22.053], [8.373, 4.153, 24.026], [9.194, 2.314, 20.625], [6.112, 2.648, 17.323], [9.326, 10.094, 20.28], [2.53, 7.769, 23.108], [1.525, 9.7, 22.857], [2.752, 0.959, 19.181], [0.556, 5.182, 18.8], [7.942, 1.849, 15.355], [6.956, 9.926, 19.157], [4.003, 8.393, 12.06], [7.686, 2.687, 16.831], [6.761, 2.02, 12.827], [6.092, 10.29, 15.534], [4.43, 3.118, 12.585], [4.809, 8.281, 16.592], [1.802, 2.78, 15.047], [2.914, 7.259, 14.643], [2.971, 7.18, 12.946], [2.319, 10.202, 11.044], [8.467, 0.919, 17.463], [5.951, 9.298, 13.425], [2.804, 9.44, 19.53], [5.185, 5.83, 17.124], [1.515, 7.115, 12.329], [4.721, 9.998, 16.529], [4.594, 0.135, 18.176], [0.732, 9.377, 17.197], [7.404, 6.269, 13.424], [3.412, 1.518, 14.105], [4.596, 3.909, 18.285], [7.999, 4.346, 16.331]]}, "structure_after_r2SCAN": {"cell_angstrom": [10.5, 10.5, 30.0], "elements": "Si O O Si Si Si Si O O Si Si O Si O O O O O O Si O O Si O O O O Si O Si O Si O O O O O O Si O O O Si O Si O Si Si O Si O Si Si O O Si O O O O O O O Si O Si O O O O O O O O O O Hf O O O O O O Hf Hf O Hf Hf Hf Hf O Hf O O Hf Hf Hf O O O O O O Hf Hf O O O O O O O Hf O O Hf O O O O O Hf O Hf O O O O O O O Hf O Hf O Hf Hf O O O Hf O Hf Hf O O O V O O O O O O V O O Lu O O O V O V Lu Lu Lu O", "tags": "111001111100101010001101100110101000101010111000011100101001101101110101111211211211111112111211211121221121112122111221211122121221121121112211111111111111111111111111", "positions_angstrom": [[8.069, 1.284, 12.72], [4.367, 4.662, 10.352], [3.409, 10.601, 15.547], [3.596, 3.694, 6.409], [5.059, 10.08, 8.229], [3.704, 4.442, 11.812], [2.136, 3.622, 16.494], [8.091, 0.633, 11.201], [9.388, 2.147, 13.06], [1.104, 0.656, 11.696], [6.963, 6.134, 7.997], [6.933, 4.547, 8.287], [9.233, 10.089, 10.753], [4.485, 0.013, 5.019], [4.485, 0.324, 12.428], [4.47, 0.942, 7.533], [0.77, 1.878, 10.644], [0.477, 1.61, 7.676], [4.698, 9.013, 7.082], [1.615, 8.083, 6.868], [10.297, 4.565, 11.818], [9.987, 5.726, 9.222], [4.222, 6.594, 6.362], [8.386, 3.809, 10.294], [2.162, 3.915, 11.569], [10.227, 4.294, 7.018], [6.672, 10.283, 8.396], [3.836, 9.931, 11.234], [1.52, 1.501, 12.988], [5.058, 1.201, 6.016], [3.737, 5.763, 12.68], [3.952, 9.093, 5.618], [9.982, 0.061, 9.443], [4.401, 7.62, 5.082], [2.312, 8.982, 5.659], [0.42, 6.954, 6.796], [10.064, 4.709, 14.7], [8.428, 6.353, 7.294], [4.47, 3.319, 9.422], [5.656, 6.439, 7.105], [10.362, 10.148, 11.915], [4.059, 3.789, 7.957], [5.804, 3.178, 13.552], [3.305, 2.295, 9.928], [7.334, 3.29, 9.204], [4.502, 2.638, 5.565], [7.608, 0.792, 7.497], [0.862, 3.185, 7.493], [8.03, 2.126, 8.368], [7.615, 7.528, 10.669], [10.044, 6.143, 17.145], [9.387, 5.059, 10.614], [9.959, 5.845, 7.535], [2.048, 3.235, 6.393], [8.719, 8.629, 10.354], [10.395, 0.1, 7.93], [6.849, 7.054, 9.332], [1.39, 3.783, 8.92], [3.802, 5.15, 5.761], [4.486, 9.834, 9.729], [5.092, 2.562, 14.826], [8.996, 0.065, 7.068], [6.452, 4.624, 13.538], [1.853, 2.974, 10.242], [0.916, 9.347, 7.669], [9.293, 5.548, 15.877], [5.914, 2.666, 9.685], [6.754, 7.984, 11.939], [6.688, 1.162, 6.181], [8.448, 6.794, 15.214], [2.917, 7.122, 7.277], [8.402, 6.217, 11.298], [6.313, 4.921, 19.548], [1.356, 4.25, 20.305], [10.25, 10.066, 15.712], [6.878, 0.697, 24.913], [6.74, 7.309, 16.568], [2.018, 8.54, 16.89], [8.808, 6.473, 23.273], [8.534, 3.414, 18.355], [6.768, 2.443, 20.148], [10.072, 4.433, 22.532], [0.875, 3.946, 17.421], [8.3, 10.596, 15.755], [8.426, 8.758, 19.216], [2.448, 6.316, 18.146], [8.267, 1.375, 19.356], [5.811, 6.76, 20.133], [0.414, 2.852, 21.597], [5.406, 6.273, 23.783], [9.216, 8.07, 21.08], [5.609, 2.594, 21.82], [3.124, 2.767, 17.536], [3.718, 9.864, 23.741], [5.232, 9.865, 19.95], [10.49, 6.388, 21.865], [7.745, 8.051, 22.567], [9.469, 5.602, 20.05], [1.307, 0.622, 17.785], [4.195, 0.819, 20.9], [6.79, 5.274, 24.757], [7.753, 9.015, 16.86], [0.51, 7.974, 23.037], [5.638, 10.316, 23.723], [2.809, 7.773, 19.662], [6.636, 8.61, 20.868], [7.552, 3.14, 22.823], [6.477, 6.388, 22.012], [10.16, 8.913, 18.173], [3.758, 8.227, 21.434], [2.13, 2.936, 22.658], [0.979, 7.15, 20.095], [2.882, 1.008, 22.486], [6.204, 8.344, 23.893], [4.8, 8.143, 19.021], [3.353, 6.856, 16.437], [7.298, 7.174, 18.624], [6.524, 0.729, 22.106], [4.764, 4.56, 22.76], [7.905, 10.43, 13.646], [3.652, 7.004, 24.285], [3.09, 4.58, 21.575], [2.976, 4.944, 16.023], [0.319, 3.397, 13.408], [8.687, 9.73, 23.184], [10.031, 1.265, 22.628], [4.072, 3.21, 20.314], [9.043, 2.86, 24.862], [1.595, 1.357, 20.687], [1.979, 6.099, 22.25], [4.598, 1.75, 23.309], [8.081, 4.218, 20.07], [3.946, 5.899, 20.154], [8.32, 1.389, 23.744], [6.142, 7.651, 14.555], [10.274, 9.812, 21.992], [8.444, 4.516, 23.958], [9.286, 2.657, 20.524], [6.102, 2.97, 17.296], [9.388, 10.432, 20.2], [2.602, 8.132, 23.041], [1.597, 10.063, 22.789], [2.772, 1.227, 19.102], [0.621, 5.478, 18.738], [7.873, 2.154, 15.272], [7.024, 10.267, 19.084], [4.0, 8.467, 11.982], [7.653, 3.003, 16.762], [6.734, 2.153, 12.708], [6.076, 10.497, 15.443], [4.4, 3.22, 12.582], [4.828, 8.506, 16.548], [1.779, 2.936, 15.02], [2.888, 7.552, 14.533], [2.915, 7.318, 12.862], [2.279, 10.266, 11.046], [8.46, 1.246, 17.368], [5.933, 9.414, 13.419], [2.842, 9.74, 19.441], [5.159, 6.067, 17.083], [1.448, 7.297, 12.261], [4.738, 10.218, 16.482], [4.652, 0.419, 18.095], [0.747, 9.656, 17.092], [7.392, 6.385, 13.42], [3.372, 1.652, 14.106], [4.614, 4.253, 18.358], [7.932, 4.705, 16.3]]}, "run_times": ["melt and quench of 2 cells with the learned potential PET-MAD, 64 runs (168 atoms): 2,407 to 5,410 s each on 4 vCPUs (AMD EPYC, Intel Xeon).", "r²SCAN relaxation, 128 runs (168 atoms): 108 to 1,601 s each on 16 vCPUs (AMD EPYC, Intel Xeon).", "HSE06 single point, 4 runs (168 atoms): 664 to 1,218 s each on 16 vCPUs (AMD EPYC, Intel Xeon)."]}